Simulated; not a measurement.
{"series": "Sb on As in InAs", "what_changes": "the dopant's concentration, and with it the shape of its ordered array", "about": "These values are gathered from the members' own records, and the series may have further members that aren't given here. A pair of members is compared in the methods that have both. The methods disagree on it if two put it in opposite orders, each by more than any stated margin, and it's otherwise too close to tell if one is within that margin. Signs are counted likewise. A percentage is null where the mean size is within the margin. Agreement between methods doesn't show that they're right.", "quantities": [{"quantity": "free electrons for each dopant, with holes negative", "methods_and_checks": ["Plane-wave PAW calculations in VASP 6.6.1 (our patched build) of ordered supercells with the undoped lattice, on r²SCAN's structures (with rVV10 in a layered host), with no spin–orbit coupling. Our own script unfolds their bands onto the host's."], "members": [{"member": "1.56% of the As sites (2.8×10²⁰ cm⁻³)", "r²SCAN": 0.0, "TASK": 0.0, "LAK": 0.0}, {"member": "3.12% of the As sites (5.6×10²⁰ cm⁻³)", "HSE06": 0.0, "r²SCAN": 0.0, "TASK": 0.0, "LAK": 0.0}, {"member": "6.25% of the As sites (1.1×10²¹ cm⁻³)", "HSE06": 0.0, "r²SCAN": 0.0, "TASK": 0.0, "LAK": 0.0}], "agreement": {"margin": 0.15, "all methods": {"on_each_member's_sign": {"agree": 0, "disagree": 0, "too_close_to_tell": 3}, "on_each_pair's_order": {"agree": 0, "disagree": 0, "too_close_to_tell": 3}}, "TASK against r²SCAN": {"on_each_member's_sign": {"agree": 0, "disagree": 0, "too_close_to_tell": 3}, "on_each_pair's_order": {"agree": 0, "disagree": 0, "too_close_to_tell": 3}, "mean_difference": 0.0, "mean_absolute_difference_as_percent_of_the_mean_size": null, "mean_absolute_difference_in_changes_between_members_as_percent_of_their_mean_size": null}, "LAK against r²SCAN": {"on_each_member's_sign": {"agree": 0, "disagree": 0, "too_close_to_tell": 3}, "on_each_pair's_order": {"agree": 0, "disagree": 0, "too_close_to_tell": 3}, "mean_difference": 0.0, "mean_absolute_difference_as_percent_of_the_mean_size": null, "mean_absolute_difference_in_changes_between_members_as_percent_of_their_mean_size": null}, "HSE06 against r²SCAN": {"on_each_member's_sign": {"agree": 0, "disagree": 0, "too_close_to_tell": 2}, "on_each_pair's_order": {"agree": 0, "disagree": 0, "too_close_to_tell": 1}, "mean_difference": 0.0, "mean_absolute_difference_as_percent_of_the_mean_size": null, "mean_absolute_difference_in_changes_between_members_as_percent_of_their_mean_size": null}}}, {"quantity": "the gap between the cell's own filled and empty bands, at the undoped lattice, in eV"}, {"quantity": "the change in the gap between the host's band edges, at the undoped lattice, in eV", "methods_and_checks": ["Plane-wave PAW calculations in VASP 6.6.1 (our patched build) of ordered supercells with the undoped lattice, on r²SCAN's structures (with rVV10 in a layered host), with no spin–orbit coupling. Our own script unfolds their bands onto the host's. None of these functionals has the carriers' dynamical screening, which narrows a real doped crystal's gap, and only the hybrid has part of their exchange. The gap's narrowing by carriers missed our check: for Si in β-Ga₂O₃ and Zn in GaAs, HSE06 gave only about 12% of that inferred from measurements, and the meta-GGAs about 5%. For 11 isovalent dopants in tetrahedral hosts and In₂O₃, HSE06's change of gap, with the lattice free, always had the measured sign, and a median error of 0.02 eV, or 18% (15 to 34% in the meta-GGAs). It missed our check on the differences between one host's dopants. The array's shape matters. For 147 dopants in two shapes of cell, scaled to one concentration, r²SCAN's change of gap differed by a median of 0.012 eV (28% of it), and for one in ten by over 0.04 eV, or more than its own size. The edges are the host's own, at Γ and at Γ, and each is the mean of any states that the dopant splits, at one k-point of the cell. Its own states, a split-off one or another valley may lie further into the gap."], "members": [{"member": "1.56% of the As sites (2.8×10²⁰ cm⁻³)", "r²SCAN": 0.004, "TASK": 0.0, "LAK": -0.001}, {"member": "3.12% of the As sites (5.6×10²⁰ cm⁻³)", "HSE06": 0.011, "r²SCAN": 0.01, "TASK": 0.004, "LAK": 0.003}, {"member": "6.25% of the As sites (1.1×10²¹ cm⁻³)", "HSE06": 0.033, "r²SCAN": 0.031, "TASK": 0.02, "LAK": 0.018}], "agreement": {"margin": 0.01, "all methods": {"on_each_member's_sign": {"agree": 1, "disagree": 0, "too_close_to_tell": 2}, "on_each_pair's_order": {"agree": 2, "disagree": 0, "too_close_to_tell": 1}}, "TASK against r²SCAN": {"on_each_member's_sign": {"agree": 1, "disagree": 0, "too_close_to_tell": 2}, "on_each_pair's_order": {"agree": 2, "disagree": 0, "too_close_to_tell": 1}, "mean_difference": -0.007, "mean_absolute_difference_as_percent_of_the_mean_size": 46.7, "mean_absolute_difference_in_changes_between_members_as_percent_of_their_mean_size": 25.9}, "LAK against r²SCAN": {"on_each_member's_sign": {"agree": 1, "disagree": 0, "too_close_to_tell": 2}, "on_each_pair's_order": {"agree": 2, "disagree": 0, "too_close_to_tell": 1}, "mean_difference": -0.00833, "mean_absolute_difference_as_percent_of_the_mean_size": 55.6, "mean_absolute_difference_in_changes_between_members_as_percent_of_their_mean_size": 29.6}, "HSE06 against r²SCAN": {"on_each_member's_sign": {"agree": 1, "disagree": 0, "too_close_to_tell": 1}, "on_each_pair's_order": {"agree": 1, "disagree": 0}, "mean_difference": 0.0015, "mean_absolute_difference_as_percent_of_the_mean_size": 7.3, "mean_absolute_difference_in_changes_between_members_as_percent_of_their_mean_size": 4.8}}}, {"quantity": "the change in the gap once the lattice is free, in eV", "methods_and_checks": ["Plane-wave PAW calculations in VASP 6.6.1 (our patched build) of ordered supercells with the undoped lattice, on r²SCAN's structures (with rVV10 in a layered host), with no spin–orbit coupling. Our own script unfolds their bands onto the host's. None of these functionals has the carriers' dynamical screening, which narrows a real doped crystal's gap, and only the hybrid has part of their exchange. The gap's narrowing by carriers missed our check: for Si in β-Ga₂O₃ and Zn in GaAs, HSE06 gave only about 12% of that inferred from measurements, and the meta-GGAs about 5%. For 11 isovalent dopants in tetrahedral hosts and In₂O₃, HSE06's change of gap, with the lattice free, always had the measured sign, and a median error of 0.02 eV, or 18% (15 to 34% in the meta-GGAs). It missed our check on the differences between one host's dopants. The array's shape matters. For 147 dopants in two shapes of cell, scaled to one concentration, r²SCAN's change of gap differed by a median of 0.012 eV (28% of it), and for one in ten by over 0.04 eV, or more than its own size. The edges are the host's own, at Γ and at Γ, and each is the mean of any states that the dopant splits, at one k-point of the cell. Its own states, a split-off one or another valley may lie further into the gap. To that is added the undoped host's change of gap, in r²SCAN, under the strain that would free the doped cell."], "members": [{"member": "1.56% of the As sites (2.8×10²⁰ cm⁻³)", "r²SCAN": -0.015, "TASK": -0.018, "LAK": -0.019}, {"member": "3.12% of the As sites (5.6×10²⁰ cm⁻³)", "HSE06": -0.026, "r²SCAN": -0.026, "TASK": -0.033, "LAK": -0.034}, {"member": "6.25% of the As sites (1.1×10²¹ cm⁻³)", "HSE06": -0.041, "r²SCAN": -0.043, "TASK": -0.054, "LAK": -0.056}], "agreement": {"margin": 0.01, "all methods": {"on_each_member's_sign": {"agree": 3, "disagree": 0}, "on_each_pair's_order": {"agree": 3, "disagree": 0}}, "TASK against r²SCAN": {"on_each_member's_sign": {"agree": 3, "disagree": 0}, "on_each_pair's_order": {"agree": 3, "disagree": 0}, "mean_difference": -0.007, "mean_absolute_difference_as_percent_of_the_mean_size": 25.0, "mean_absolute_difference_in_changes_between_members_as_percent_of_their_mean_size": 28.6}, "LAK against r²SCAN": {"on_each_member's_sign": {"agree": 3, "disagree": 0}, "on_each_pair's_order": {"agree": 3, "disagree": 0}, "mean_difference": -0.00833, "mean_absolute_difference_as_percent_of_the_mean_size": 29.8, "mean_absolute_difference_in_changes_between_members_as_percent_of_their_mean_size": 32.1}, "HSE06 against r²SCAN": {"on_each_member's_sign": {"agree": 2, "disagree": 0}, "on_each_pair's_order": {"agree": 1, "disagree": 0}, "mean_difference": 0.001, "mean_absolute_difference_as_percent_of_the_mean_size": 2.9, "mean_absolute_difference_in_changes_between_members_as_percent_of_their_mean_size": 11.8}}}, {"quantity": "the lattice's mean linear strain over the dopants' density, in Å³", "methods_and_checks": ["r²SCAN in VASP 6.6.1 (our patched build): the stress of an ordered supercell, relaxed at the undoped lattice, over the host's stiffness. Against measured lattices, for 17 dopants in Si, Ge, diamond, GaAs, GaSb and two oxides, the median error in the strain over the dopants' density was 0.25 Å³, or 9%, with every sign right, which passed our check. In those oxides, Nb's in SrTiO₃ was 1% too large, and Sn's in In₂O₃ 37% too small. It has no layered host."], "members": [{"member": "1.56% of the As sites (2.8×10²⁰ cm⁻³)", "r²SCAN": 4.08}, {"member": "3.12% of the As sites (5.6×10²⁰ cm⁻³)", "r²SCAN": 4.01}, {"member": "6.25% of the As sites (1.1×10²¹ cm⁻³)", "r²SCAN": 4.05}]}]}